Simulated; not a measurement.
{"material": "amorphous SiO₂/largely crystalline HfO₂ with an oxide layer of 50% Ra and 50% Zr, at 10.9×10¹⁴ cations/cm²", "family": "thinner and thicker dipole layers between amorphous silica and largely crystalline hafnia", "design": {"dopant": "Ra", "codopant": "Zr", "share": 50, "cations": 12}, "added_cations_1e14_per_cm2": {"Ra": 5.44, "Zr": 5.44}, "method": "Learned potentials made this structure. NEP89 quenched the two films, and PET-MAD relaxed them, and then, with every mass set to 25 u, melted the middle of the stack at 5000 K, held it at 3200 K for 4.5 ps, cooled it to 1400 K in 9 ps and then to 100 K, and relaxed it. r²SCAN at 500 eV (PAW, Γ point, dipole correction) then relaxed it for up to 12 steps, towards 0.12 eV/Å. Atoms tagged 0 stayed where the potentials put them, and those tagged 2 moved as one body. The undoped stacks' and crystalline oxides' values were calculated beforehand in the DFT code, with the same PAW files. A threshold shift is the vacuum step of a blank, which is the same stack with a layer of HfO₂, less this stack's. The blank's layer has as many cations as this one. What HSE06 adds to the blank is taken from a blank with eight. No cell was tested for whether bonds still join the silica to the hafnia.", "check_against_measurements": "At this dose the method failed its check. With La, Al and Y, mean shifts from the blank were 0.37 V off, where predicting no shift gives 0.29, though the three came out in the measured order. From the stack with no layer, which wasn't the check's zero, they were 0.20 V off. The measured values were interpolated or scaled from other doses, and the other elements and quantities are unchecked at this one. No measured shift was compared for Ra. No measured shift was compared for Zr.", "limits": "There is no silicon channel, gate metal or fixed charge, and the layer was put at the interface by hand. The potentials have no explicit long-range electrostatics. PET-MAD's energies favour large dipoles more than r²SCAN's do, so it probably exaggerates differences between layers. The slab's free faces can set its gap. The melt's height is fixed by an assumed volume for each oxide, which the added thickness mostly repeats.", "note": "This is one small glass. Its step scatters from glass to glass by 0.6 to 1.2 V, depending on the layer, so only the mean of many is a prediction. A state's shares are as the DFT code divides it among the atoms, and another division would give other shares.", "zero_of_the_shifts": "The blank only adds HfO₂ to HfO₂, which should shift nothing, yet its vacuum step lies 0.41 ± 0.05 V from that of the stack with no layer, for an unknown cause. So the zero of these shifts is unsure by about that much, and those from the blank were mostly more negative than the measured ones.", "threshold_shift_of_all_cells_V": {"mean": -0.946, "standard_error": 0.072, "cells": 127, "mean_from_the_stack_with_no_layer": -0.534}, "r2SCAN": {"vacuum_step_hafnia_less_silica_eV": -0.663, "slab_gap_eV": 4.249, "highest_filled_state_shares": {"O": 0.94, "Si": 0.0, "Hf": 0.04, "Ra": 0.02, "Zr": 0.0}, "lowest_empty_state_shares": {"O": 0.55, "Si": 0.04, "Hf": 0.19, "Ra": 0.08, "Zr": 0.14}, "threshold_shift_V": -0.434, "largest_force_left_eV_per_angstrom": 0.111, "dopants": {"Ra": {"effective_coordination_number": 6.97, "oxygen_bond_angstrom": 2.819, "share_of_its_oxygens_on_Si": 0.24, "share_of_its_oxygens_on_Hf": 0.71}, "Zr": {"effective_coordination_number": 4.96, "oxygen_bond_angstrom": 2.077, "share_of_its_oxygens_on_Si": 0.38, "share_of_its_oxygens_on_Hf": 0.62}}, "Si_O_Si_bridges": 41, "oxygens_on_one_Si": 14, "O_O_bonds": 0}, "structure_from_the_learned_potentials": {"cell_angstrom": [10.5, 10.5, 32.0], "elements": "O O Si O Si Si Si O O O O Si O O O O O O O Si O Si O Si O Si Si O O Si O Si O O O O O Si O O Si O Si Si O O Si O O O O Si Si O O O Si O Si O O O O O O O O Si O Si Si O O O O O Hf O O Hf Hf Hf O O Hf O O O O O Hf O O Hf Hf Hf Hf O O O O O Hf O Hf O O O Hf O O O O O O O Hf Hf Hf Hf Hf O Hf Hf O O O O O O Hf O O Hf O O O Hf O O Hf O O O Ra Zr Ra O Zr O O Ra Ra O O Zr O Zr Ra O O O O Ra Zr O O O O O O Zr O O", "tags": "101011100100100101101010100100100100001110111010000001001110011101100010112121111111211222211212121111211221211222221111112121111111211112211111111111111111111111111111111111", "positions_angstrom": [[3.611, 1.534, 10.341], [4.858, 1.587, 7.931], [5.942, 5.268, 10.332], [4.294, 5.002, 7.009], [0.148, 4.944, 12.144], [2.998, 1.038, 11.742], [4.165, 7.612, 10.381], [9.667, 4.363, 6.414], [8.791, 8.791, 8.557], [3.699, 3.615, 12.894], [9.619, 6.216, 8.077], [8.195, 3.984, 7.034], [6.748, 1.468, 15.637], [8.882, 0.385, 5.462], [7.023, 5.058, 6.678], [9.968, 4.291, 10.831], [2.601, 3.229, 6.198], [2.243, 10.183, 11.224], [8.033, 2.575, 10.962], [2.325, 1.642, 6.298], [4.668, 6.153, 10.967], [7.65, 1.052, 6.308], [2.915, 7.805, 11.505], [9.894, 7.629, 8.813], [6.792, 0.143, 11.04], [5.708, 5.776, 7.266], [1.197, 8.036, 6.538], [5.529, 3.844, 11.048], [0.794, 8.129, 8.135], [0.125, 5.529, 6.983], [5.473, 8.53, 10.645], [8.999, 10.402, 8.563], [2.305, 1.253, 7.902], [1.686, 5.323, 11.979], [0.942, 1.291, 5.556], [7.701, 0.554, 7.86], [5.988, 5.991, 8.854], [3.509, 1.893, 8.808], [8.113, 8.271, 11.604], [6.293, 9.183, 13.117], [5.749, 0.414, 16.464], [0.524, 9.231, 5.685], [6.681, 9.093, 11.566], [1.908, 8.991, 12.224], [4.313, 0.849, 12.686], [8.339, 3.732, 8.631], [5.301, 3.818, 12.685], [3.242, 3.494, 8.818], [4.696, 9.592, 7.374], [5.389, 7.23, 6.604], [7.774, 2.646, 6.255], [4.857, 0.524, 6.673], [4.173, 8.086, 7.282], [9.74, 6.27, 12.644], [3.883, 7.493, 8.776], [3.593, 0.827, 5.689], [8.489, 3.949, 10.24], [0.281, 8.655, 12.32], [9.606, 7.67, 11.772], [1.544, 5.079, 7.643], [6.196, 0.616, 5.775], [5.641, 5.085, 16.605], [8.904, 7.572, 14.859], [10.136, 7.249, 10.333], [0.556, 6.672, 5.917], [9.186, 0.39, 10.128], [7.547, 5.23, 10.679], [10.387, 0.167, 6.042], [2.803, 8.039, 6.421], [2.924, 4.26, 7.413], [8.194, 1.002, 11.299], [10.269, 0.291, 7.653], [4.998, 2.79, 23.228], [8.502, 1.1, 23.679], [6.082, 4.508, 24.714], [7.64, 7.152, 17.722], [1.807, 6.254, 25.691], [5.03, 6.269, 23.225], [5.469, 5.295, 13.35], [9.412, 8.268, 21.897], [9.593, 6.93, 18.406], [6.769, 3.661, 15.74], [1.917, 2.26, 15.709], [8.522, 7.811, 23.69], [9.492, 1.006, 25.469], [7.567, 0.418, 19.821], [10.186, 10.459, 21.031], [6.081, 1.008, 24.721], [8.278, 2.755, 25.815], [3.137, 8.006, 25.652], [6.97, 6.26, 24.096], [5.418, 4.66, 19.8], [8.48, 5.297, 19.464], [1.808, 9.752, 25.694], [4.114, 7.986, 23.93], [6.971, 2.757, 24.096], [8.488, 1.079, 21.501], [8.276, 6.25, 25.811], [7.794, 9.68, 22.215], [3.363, 0.885, 21.89], [0.927, 8.304, 21.878], [3.283, 4.99, 21.71], [9.494, 4.506, 25.456], [0.9, 7.648, 19.213], [6.687, 5.434, 18.446], [3.133, 1.004, 25.642], [0.056, 2.748, 24.752], [1.047, 4.966, 19.798], [6.971, 9.758, 24.099], [7.018, 5.917, 21.95], [8.822, 8.274, 19.996], [8.276, 9.752, 25.822], [0.055, 6.253, 24.755], [0.055, 9.752, 24.764], [6.08, 8.008, 24.723], [0.768, 4.501, 26.528], [3.96, 4.519, 23.819], [4.106, 1.062, 23.85], [2.747, 8.401, 15.416], [8.575, 4.677, 21.539], [1.92, 3.213, 13.948], [6.044, 7.174, 19.634], [9.493, 8.006, 25.464], [3.487, 8.534, 18.642], [3.135, 4.508, 25.64], [9.947, 6.206, 21.669], [9.692, 8.864, 17.66], [2.248, 9.874, 19.747], [7.299, 2.748, 22.019], [4.647, 1.227, 17.319], [4.952, 6.196, 21.064], [5.049, 9.772, 23.315], [0.767, 1.006, 26.538], [0.228, 9.681, 19.192], [1.1, 7.392, 15.358], [9.509, 2.872, 20.872], [8.522, 4.524, 23.647], [1.806, 2.753, 25.689], [0.766, 8.0, 26.536], [3.687, 7.983, 21.815], [2.526, 9.567, 21.758], [2.589, 2.816, 23.832], [2.732, 2.548, 18.78], [2.58, 9.701, 23.813], [6.313, 7.38, 15.197], [9.979, 6.025, 15.037], [5.239, 1.934, 20.026], [3.898, 7.545, 16.952], [2.481, 1.247, 17.374], [2.631, 6.299, 23.882], [7.262, 3.492, 17.67], [1.614, 2.792, 21.283], [9.712, 3.118, 18.174], [8.295, 0.763, 12.908], [5.032, 9.538, 19.28], [6.986, 8.972, 19.01], [5.039, 10.188, 15.183], [3.405, 5.839, 13.057], [9.811, 9.954, 15.112], [6.185, 2.82, 13.593], [2.497, 5.01, 14.674], [2.192, 9.44, 13.742], [8.286, 4.709, 15.232], [2.898, 5.024, 17.496], [6.028, 0.665, 13.61], [6.712, 9.818, 17.173], [3.882, 7.382, 14.14], [2.52, 9.684, 17.067], [0.09, 4.11, 13.575], [3.348, 6.76, 19.667], [1.832, 1.835, 12.522], [1.635, 6.376, 20.93], [10.262, 5.63, 17.03], [0.545, 0.805, 18.067]]}, "structure_after_r2SCAN": {"cell_angstrom": [10.5, 10.5, 32.0], "elements": "O O Si O Si Si Si O O O O Si O O O O O O O Si O Si O Si O Si Si O O Si O Si O O O O O Si O O Si O Si Si O O Si O O O O Si Si O O O Si O Si O O O O O O O O Si O Si Si O O O O O Hf O O Hf Hf Hf O O Hf O O O O O Hf O O Hf Hf Hf Hf O O O O O Hf O Hf O O O Hf O O O O O O O Hf Hf Hf Hf Hf O Hf Hf O O O O O O Hf O O Hf O O O Hf O O Hf O O O Ra Zr Ra O Zr O O Ra Ra O O Zr O Zr Ra O O O O Ra Zr O O O O O O Zr O O", "tags": "101011100100100101101010100100100100001110111010000001001110011101100010112121111111211222211212121111211221211222221111112121111111211112211111111111111111111111111111111111", "positions_angstrom": [[3.59, 1.471, 10.312], [4.858, 1.587, 7.931], [5.948, 5.256, 10.308], [4.294, 5.002, 7.009], [0.175, 4.892, 12.064], [2.91, 0.964, 11.679], [4.163, 7.606, 10.374], [9.667, 4.363, 6.414], [8.791, 8.791, 8.557], [3.663, 3.457, 12.693], [9.619, 6.216, 8.077], [8.195, 3.984, 7.034], [6.642, 1.408, 15.421], [8.882, 0.385, 5.462], [7.023, 5.058, 6.678], [9.979, 4.23, 10.764], [2.601, 3.229, 6.198], [2.155, 10.115, 11.151], [8.014, 2.542, 10.936], [2.325, 1.642, 6.298], [4.701, 6.157, 10.956], [7.65, 1.052, 6.308], [2.898, 7.779, 11.445], [9.894, 7.629, 8.813], [6.828, 0.11, 10.944], [5.708, 5.776, 7.266], [1.197, 8.036, 6.538], [5.482, 3.791, 10.842], [0.794, 8.129, 8.135], [0.125, 5.529, 6.983], [5.479, 8.521, 10.553], [8.999, 10.402, 8.563], [2.305, 1.253, 7.902], [1.699, 5.299, 11.874], [0.942, 1.291, 5.556], [7.701, 0.554, 7.86], [5.988, 5.991, 8.854], [3.509, 1.893, 8.808], [8.118, 8.208, 11.47], [6.3, 9.114, 12.994], [5.708, 0.343, 16.301], [0.524, 9.231, 5.685], [6.712, 9.058, 11.457], [1.876, 8.936, 12.19], [4.2, 0.718, 12.629], [8.339, 3.732, 8.631], [5.251, 3.667, 12.478], [3.242, 3.494, 8.818], [4.696, 9.592, 7.374], [5.389, 7.23, 6.604], [7.774, 2.646, 6.255], [4.857, 0.524, 6.673], [4.173, 8.086, 7.282], [9.732, 6.191, 12.539], [3.883, 7.493, 8.776], [3.593, 0.827, 5.689], [8.477, 3.916, 10.241], [0.254, 8.608, 12.311], [9.6, 7.622, 11.741], [1.544, 5.079, 7.643], [6.196, 0.616, 5.775], [5.494, 4.928, 16.316], [8.929, 7.574, 14.619], [10.186, 7.233, 10.308], [0.556, 6.672, 5.917], [9.231, 0.397, 10.102], [7.54, 5.196, 10.693], [10.387, 0.167, 6.042], [2.803, 8.039, 6.421], [2.924, 4.26, 7.413], [8.216, 0.972, 11.274], [10.269, 0.291, 7.653], [4.846, 2.616, 22.954], [8.378, 0.95, 23.424], [5.921, 4.336, 24.447], [7.441, 6.976, 17.575], [1.646, 6.083, 25.423], [4.862, 6.113, 22.964], [5.462, 5.105, 13.216], [9.259, 8.071, 21.666], [9.38, 6.694, 18.312], [6.689, 3.619, 15.422], [1.875, 2.175, 15.576], [8.34, 7.629, 23.434], [9.331, 0.834, 25.201], [7.594, 0.286, 19.564], [10.182, 10.235, 20.804], [5.919, 0.836, 24.454], [8.117, 2.584, 25.548], [2.975, 7.834, 25.385], [6.809, 6.089, 23.828], [5.209, 4.533, 19.485], [8.257, 5.069, 19.244], [1.646, 9.58, 25.427], [3.948, 7.83, 23.656], [6.809, 2.585, 23.829], [8.429, 0.927, 21.252], [8.115, 6.078, 25.544], [7.679, 9.537, 21.983], [3.173, 0.667, 21.65], [0.762, 8.029, 21.819], [3.128, 4.817, 21.486], [9.333, 4.334, 25.188], [0.557, 7.453, 19.199], [6.486, 5.234, 18.133], [2.971, 0.832, 25.374], [-0.106, 2.576, 24.485], [0.809, 4.777, 19.568], [6.809, 9.586, 23.832], [6.819, 5.711, 21.661], [8.513, 8.039, 19.846], [8.114, 9.58, 25.554], [-0.107, 6.082, 24.488], [-0.107, 9.58, 24.496], [5.918, 7.836, 24.455], [0.606, 4.329, 26.261], [3.806, 4.347, 23.555], [3.935, 0.886, 23.574], [2.773, 8.224, 15.322], [8.397, 4.475, 21.264], [1.921, 3.118, 13.844], [5.578, 7.171, 19.288], [9.331, 7.834, 25.197], [3.665, 8.298, 18.526], [2.973, 4.336, 25.373], [9.728, 6.01, 21.432], [9.519, 8.633, 17.511], [2.164, 9.501, 19.478], [7.149, 2.528, 21.75], [4.611, 1.161, 17.145], [4.733, 6.018, 20.789], [4.908, 9.601, 23.06], [0.606, 0.834, 26.27], [0.144, 9.495, 18.91], [1.143, 7.188, 15.235], [9.392, 2.695, 20.661], [8.351, 4.344, 23.384], [1.645, 2.581, 25.421], [0.605, 7.829, 26.268], [3.51, 7.867, 21.552], [2.251, 9.385, 21.508], [2.446, 2.639, 23.584], [2.562, 2.33, 18.6], [2.429, 9.53, 23.57], [6.34, 7.308, 15.053], [9.901, 5.985, 14.889], [5.1, 1.778, 19.87], [3.921, 7.328, 16.802], [2.457, 1.057, 17.179], [2.462, 6.123, 23.624], [7.24, 3.445, 17.326], [1.476, 2.598, 21.079], [9.711, 2.99, 17.982], [8.339, 0.685, 12.85], [5.037, 9.612, 19.08], [6.902, 8.901, 18.78], [4.981, 10.072, 15.054], [3.433, 5.743, 12.964], [9.867, 9.897, 15.042], [6.176, 2.662, 13.316], [2.593, 4.864, 14.551], [2.178, 9.37, 13.702], [8.166, 4.745, 14.944], [2.704, 4.875, 17.325], [5.952, 0.555, 13.5], [6.732, 9.766, 16.945], [3.911, 7.312, 13.964], [2.626, 9.497, 16.931], [0.115, 4.059, 13.488], [3.067, 6.563, 19.456], [1.722, 1.781, 12.39], [1.413, 6.177, 20.718], [10.116, 5.518, 16.866], [0.473, 0.547, 17.693]]}, "run_times": ["melt and quench of 2 cells with the learned potential PET-MAD, 64 runs (174 atoms): 2,303 to 6,166 s each on 4 vCPUs (AMD EPYC, Intel Xeon).", "r²SCAN relaxation, 127 runs (174 atoms): 258 to 2,136 s each on 16 vCPUs (AMD EPYC, Intel Xeon).", "HSE06 single point, 4 runs (174 atoms): 678 to 1,135 s each on 16 vCPUs (AMD EPYC)."]}